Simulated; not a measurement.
{"formula": "Cu2PdGe", "space_group": "I-4m2", "property": "Bader charges", "method": {"name": "r²SCAN, with Bader's analysis of the density", "program": "our DFT code", "known_error": "In our tests on over 100 crystals, our DFT code's and VASP's mean charges of an element differed by 0.01 e in the median, and by about 0.3 e at most, in perchlorates, where our DFT code's match a calculation with all the electrons."}, "notes": ["A Bader charge is not an oxidation state: in a salt it's usually smaller, and in an alloy it also counts how the atoms share the space.", "Our own script averages the atoms' charges, and gives any maximum of the density on a bond between two like atoms of a non-metal or metalloid to those atoms.", "Electrons between the atoms, as in an electride, count as an atom's unless the density has a maximum there."], "structure": {"cell": {"a": 3.749, "c": 7.505}, "sites": [["Cu", "2a", 0, 0, 0], ["Cu", "2c", 0, 0.5, 0.25], ["Pd", "2b", 0, 0, 0.5], ["Ge", "2d", 0, 0.5, 0.75]], "relaxed_in": "r²SCAN", "starting_structure": "a calculated one from the Alexandria database"}, "values": {"mean_charges_e": {"Cu": 0.15, "Pd": -0.42, "Ge": 0.12}, "mean_basin_volumes_Å3": {"Cu": 11.3, "Pd": 15.8, "Ge": 14.4}}, "ground_state": {"method": "r²SCAN", "program": "our DFT code", "energy_above_hull_meV_per_atom": 77, "magnetic_order": "none"}, "notes_on_the_results": {"notes": ["The remaining notes are on the crystal's structure and ground state.", "The crystal's relaxation began in space group Imm2 with 4 atoms in the primitive cell, and ended within 0.03 Å of the higher symmetry of space group I-4m2."]}, "run_times": {"this_property": ["Our DFT code, r²SCAN single point with Bader charges (4 atoms, 3,888 k-points): 57 s on 4 vCPUs (AMD EPYC)."]}}